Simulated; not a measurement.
{"formula": "Sc6GeAs2Te3", "space_group": "C2/m", "property": "plasma frequency and Fermi velocity", "method": {"name": "r²SCAN", "program": "The DFT code and BoltzTraP2 26.3.1", "known_error": "In our tests on 28 metals, its plasma frequencies missed the measured ones by 13% in the median and were mostly too high, most of all in the magnets Fe and FeSn, at 1.7 and 2.6 times the measured."}, "notes": ["BoltzTraP2 interpolated the bands from 614 irreducible k-points. The sums over the Fermi surface are at 300 K, without spin–orbit coupling. The plasma frequency is Drude's, unscreened. All electrons are taken to have one mean free path λ, which isn't calculated. Correlations that make electrons heavier are left out."], "structure": {"cell": {"a": 17.637, "b": 3.993, "c": 8.114, "beta": 104.54}, "sites": [["Sc", "4i", 0.1576, 0, 0.1008], ["Sc", "4i", 0.1743, 0, 0.5646], ["Sc", "4i", 0.4936, 0, 0.7707], ["Ge", "2a", 0, 0, 0], ["As", "4i", 0.3332, 0, 0.666], ["Te", "2c", 0, 0, 0.5], ["Te", "4i", 0.3323, 0, 0.167]], "relaxed_in": "r²SCAN", "starting_structure": "a calculated one from the Alexandria database"}, "values": {"plasma_frequency_eV": 3.42, "rms_fermi_velocity_1e5_m_per_s": 5.2, "resistivity_times_mean_free_path_1e-16_ohm_m2": 22.8, "lowest_plasma_frequency_eV": 2.6, "highest_plasma_frequency_eV": 3.87, "resistivity_times_mean_free_path_along_best_axis_1e-16_ohm_m2": 17.9, "resistivity_times_mean_free_path_along_worst_axis_1e-16_ohm_m2": 36.8}, "ground_state": {"method": "r²SCAN", "program": "dft", "energy_above_hull_meV_per_atom": 22, "magnetic_order": "none"}, "notes_on_the_results": {"notes": ["The plasma frequency is 3.87 eV along b, 3.67 at 20° from [101] and 2.60 at 21° from [10−1], with a root mean square of 3.42. On their own k-mesh, these sums have 0.38 states per eV and atom at the Fermi level.", "The resistivity times λ is 17.9 × 10⁻¹⁶ Ω m² along b, 20.5 at 23° from [101] and 36.8 at 18° from [10−1], with a harmonic mean of 22.8."]}, "run_times": {"this_property": ["r²SCAN single point with band energies, 5 runs (12 atoms, 160 k-points): from 17 s (bands at 86 k-points) to 31 s (bands at 614 k-points) on 16 vCPUs (AMD EPYC), summing to 1.9 min.", "BoltzTraP2, band interpolation and Boltzmann transport, 3 runs (12 atoms, 5 bands): from 3 s (86 irreducible k-points) to 4 s (614 irreducible k-points) on 4 vCPUs (AMD EPYC), summing to 10 s.", "Together these used 31 vCPU-minutes."]}}